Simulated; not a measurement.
{"formula": "Sm2O3", "space_group": "C2/m", "property": "the gap and the moments in a hybrid functional", "method": {"name": "a hybrid functional, starting from the crystal as relaxed in r²SCAN", "program": "dft", "settings": {"hybrid": "B3LYP"}, "run_in": "B3LYP", "as_run": ["The DFT code calculated the crystal as relaxed in r²SCAN, with no atom moved, in B3LYP, which has 20% exact exchange at every range, with parameters fitted to molecules."], "in_general": "Bands and any moments are made self-consistent in the hybrid from the ground state's magnetic order, with atoms held and without spin–orbit coupling. The less a crystal screens, the more exact exchange it needs. In our tests against 125 nonmagnetic solids' measured gaps, HSE06 was mostly nearer where PBE0 gave under 5 eV, which averaged 0.5 too wide. PBE0 was nearer above. Beyond 6.5 eV both fell short. The DFT code gives the levels and the moments, and our own scripts find the band edges among them.", "caveats": ["The 4f electrons of Sm are held in the core, so these bands lack their levels, some of which may really lie inside a gap.", "Our PAW files hold the 4f electrons of Sm in the core, as those of a trivalent ion, so its 4f moments and levels are left out unless a method treats that shell by name."]}, "notes": ["The DFT code calculated the crystal as relaxed in r²SCAN, with no atom moved, in B3LYP, which has 20% exact exchange at every range, with parameters fitted to molecules.", "The 4f electrons of Sm are held in the core, so these bands lack their levels, some of which may really lie inside a gap."], "values": {"band_gap_by_B3LYP_in_eV": 5.66}, "structure": {"cell": {"a": 14.233, "b": 3.614, "c": 8.856, "beta": 99.92}, "sites": [["Sm", "4i", 0.1348, 0, 0.4879], ["Sm", "4i", 0.1904, 0, 0.1377], ["Sm", "4i", 0.4663, 0, 0.188], ["O", "2a", 0, 0, 0], ["O", "4i", 0.027, 0, 0.6558], ["O", "4i", 0.2963, 0, 0.3744], ["O", "4i", 0.3248, 0, 0.0279], ["O", "4i", 0.3712, 0, 0.7155]], "relaxed_in": "r²SCAN", "starting_structure": "a measured one from the Crystallography Open Database"}, "notes_on_the_results": {"notes": ["Band gap (B3LYP): 5.66 eV, indirect, from Γ to the zone-boundary point k = (1, 0, 0). The least direct gap is 5.80 eV, at a point near k = (0.88, 0, −0.06). r²SCAN's own gap is 4.28 eV, and its least direct gap is 4.40 eV. Here k is in the reciprocal axes of the conventional cell."]}, "run_times": {"this_calculation": ["B3LYP single point with band energies (15 atoms, 25 k-points, bands at 8 k-points): 2.0 min on 16 vCPUs (Intel Xeon)."]}}